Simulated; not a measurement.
{"formula": "Rb2NaTlBr4", "space_group": "P2/m", "property": "spin–orbit splittings at the band edges", "method": {"name": "r²SCAN with spin–orbit coupling", "program": "dft", "known_error": "In our tests on 11 semiconductors with no atom heavier than tellurium, r²SCAN's split-off energies were typically 5% under the measured ones (in Carrier and Wei, arXiv:cond-mat/0403409), while its gaps are usually too narrow, and its spin splittings have had only one test against measurement (Sakano et al., arXiv:1205.3005)."}, "notes": ["The bands, and so the gap, were made self-consistent with spin–orbit coupling, with no atom moved.", "The crystal has an inversion, which with time reversal keeps every level twofold, so no band's spins are split.", "Coordinates of k are in the reciprocal axes of the conventional cell.", "The remaining notes are on the crystal's structure and ground state.", "Without spin–orbit coupling, the gap in r²SCAN+rVV10 of a halide of Tl or Pb is typically about 10% too narrow.", "With spin–orbit coupling a gap in r²SCAN+rVV10 is usually too narrow, so it needn't be nearer the real one than the gap without."], "structure": {"cell": {"a": 8.007, "b": 4.625, "c": 8.117, "beta": 109.11}, "sites": [["Rb", "1a", 0, 0, 0], ["Rb", "1f", 0, 0.5, 0.5], ["Na", "1e", 0.5, 0.5, 0], ["Tl", "1g", 0.5, 0, 0.5], ["Br", "2m", 0.2776, 0, 0.7734], ["Br", "2n", 0.2699, 0.5, 0.2386]], "relaxed_in": "r²SCAN+rVV10", "starting_structure": "a calculated one from the Alexandria database"}, "values": {"r²SCAN_gap_without_the_coupling_eV": 3.9, "r²SCAN_gap_with_the_coupling_eV": 3.68, "valence_top_at": "zone-boundary point k = (0, 0, 0.5)", "conduction_bottom_at": "zone-boundary point k = (0.5, 0, 0)", "valence_spin_splitting_meV": 0, "valence_spin_splitting_coefficient_α_eV_Å": 0, "conduction_spin_splitting_meV": 0, "conduction_spin_splitting_coefficient_α_eV_Å": 0}, "ground_state": {"method": "r²SCAN+rVV10", "program": "dft", "energy_above_hull_meV_per_atom": 38, "magnetic_order": "none"}, "notes_on_the_results": {"notes": ["Without the coupling, neither edge is a threefold level that lies clear of the other bands, so no split-off energy is given."]}, "run_times": {"this_property": ["r²SCAN single point, 2 runs (8 atoms): 4 s (32 k-points) and 14 s (128 k-points) on 4 vCPUs.", "r²SCAN single point with band energies (8 atoms, 32 k-points, bands at 96 k-points): 5 s on 16 vCPUs (Intel Xeon).", "r²SCAN single point with band energies (8 atoms, 32 k-points, bands at 22 k-points): 9 s on 4 vCPUs (Intel Xeon).", "r²SCAN+SOC single point with band energies (8 atoms, 32 k-points, with a search for the band edges over many further k-points): 5 s on 16 vCPUs (AMD EPYC).", "Together these used 4.5 vCPU-minutes."]}}